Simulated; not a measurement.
{"formula": "ZrNbNiSi2", "space_group": "C2/m", "property": "orbital make-up of the electronic states", "method": {"name": "r²SCAN, with Löwdin's projections of the states", "program": "our DFT code", "known_error": "In our tests on 61 crystals, our DFT code and VASP agreed within 0.05 eV on a centre and 1 point on a share nine times in ten, but another choice of orbitals often changes a share by 10 to 60% of itself, and typically moves a centre by 0.1 eV, or by 0.3 for an early metal's d and 0.7 for a metal's p."}, "notes": ["Our DFT code projects the states on free atoms' orbitals, made orthogonal by Löwdin's method, and our own script averages over energy, so counts and shares are approximate.", "A shell's centre is the mean energy of the middle 80% of its filled states, over all its element's atoms, and its marks are the means around their 10% and 90% points. Its count includes its share of the bonds, so a formally empty shell has one too.", "Energies are from the Fermi level, and states are counted down to −12 eV, or −17 for Zr 4d, Nb 4d and Si 3p. A shell may have gaps between its marks, so its centre is a mean and needn't be a level. Weight in a distant band can pull a mark far out, and the centre too.", "Densities of states are of both spins, and are converged to about 5%, except beside narrow peaks and in dips. Those at the Fermi level are averaged over about 0.1 eV, so beside a steep edge they take in its tail.", "The rest of the states lies in shells that aren't named, such as most elements' outer s, or in no orbital, as between the atoms. Most metals' empty p shells aren't projected on, so their neighbours' counts and shares take in part of that weight."], "values": {"filled_shells": {"Zr 4d": {"electrons_per_atom": 3.2, "centre_eV": -2.17, "lower_mark_eV": -6.1, "upper_mark_eV": -0.5}, "Nb 4d": {"electrons_per_atom": 4.4, "centre_eV": -2.56, "lower_mark_eV": -6.5, "upper_mark_eV": -0.5}, "Ni 3d": {"electrons_per_atom": 8.9, "centre_eV": -2.55, "lower_mark_eV": -4.1, "upper_mark_eV": -1.0}, "Si 3p": {"electrons_per_atom": 2.9, "centre_eV": -3.81, "lower_mark_eV": -6.9, "upper_mark_eV": -1.4}}, "states_at_the_fermi_level_per_eV_per_atom": 0.48, "mean_states_per_eV_per_atom_in_ranges_from_the_fermi_level": {"−1.5 to 0 eV": 0.71, "−0.3 to 0 eV": 0.49, "0 to 0.3 eV": 0.44, "0 to 1.5 eV": 0.4}, "shares_at_the_fermi_level_percent": {"Nb 4d": 36, "Zr 4d": 28, "Ni 3d": 21, "Si 3p": 10, "the rest": 5}, "states_at_the_fermi_level_per_eV_per_atom_of_its_element": {"Zr 4d": 0.66, "Nb 4d": 0.86, "Ni 3d": 0.51, "Si 3p": 0.12}}, "structure": {"cell": {"a": 9.91, "b": 3.688, "c": 9.301, "beta": 117.66}, "sites": [["Zr", "4i", 0.1967, 0, 0.1094], ["Nb", "4i", 0.0121, 0, 0.6748], ["Ni", "4i", 0.2846, 0, 0.6416], ["Si", "4i", 0.361, 0, 0.4409], ["Si", "4i", 0.4839, 0, 0.1217]], "relaxed_in": "r²SCAN", "starting_structure": "a calculated one from the Open Quantum Materials Database"}, "ground_state": {"method": "r²SCAN", "program": "our DFT code", "energy_above_hull_meV_per_atom": 43, "magnetic_order": "none"}, "notes_on_the_results": {"notes": ["Within 1.5 eV of the Fermi level the density of states, per eV and atom and averaged over about 0.1 eV, is highest (0.90) at −0.95 eV. Within 1.5 eV of the Fermi level it is lowest (0.21) at +0.55 eV."]}, "run_times": {"this_property": ["Our DFT code, r²SCAN single point with density of states (10 atoms, 11×11×11 k-mesh, 20×20×20 k-mesh for the density of states): 1.8 min on 16 vCPUs (AMD EPYC)."]}}